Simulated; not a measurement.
{"formula": "NaBaAgH4", "space_group": "P3m1", "property": "spin–orbit splittings at the band edges", "method": {"name": "r²SCAN with spin–orbit coupling", "program": "dft", "known_error": "In our tests on 11 semiconductors with no atom heavier than tellurium, r²SCAN's split-off energies were typically 5% under the measured ones (in Carrier and Wei, arXiv:cond-mat/0403409), while its gaps are usually too narrow, and its spin splittings have had only one test against measurement (Sakano et al., arXiv:1205.3005)."}, "notes": ["The bands, and so the gap, were made self-consistent with spin–orbit coupling, with no atom moved.", "Coordinates of k are in the reciprocal axes of the conventional cell.", "The remaining notes are on the crystal's structure and ground state.", "The gap in r²SCAN is typically 20 to 30% too narrow, by our tests."], "structure": {"cell": {"a": 5.72, "c": 7.674}, "sites": [["Na", "1a", 0, 0, 0], ["Na", "1b", "1/3", "2/3", 0.1896], ["Ba", "1a", 0, 0, 0.4818], ["Ba", "1c", "2/3", "1/3", 0.8479], ["Ag", "1b", "1/3", "2/3", 0.7128], ["Ag", "1c", "2/3", "1/3", 0.2794], ["H", "1b", "1/3", "2/3", 0.4818], ["H", "1c", "2/3", "1/3", 0.5099], ["H", "3d", 0.1619, 0.8381, 0.7973], ["H", "3d", 0.8318, 0.1682, 0.1794]], "relaxed_in": "r²SCAN", "starting_structure": "a calculated one, made by putting other elements into a structure from the Materials Project or the Crystallography Open Database and relaxing it with the learned potential PET-OMat"}, "values": {"r²SCAN_gap_without_the_coupling_eV": 2.79, "r²SCAN_gap_with_the_coupling_eV": 2.78, "valence_top_at": "near k = (0.08, 0.06, 0)", "conduction_bottom_at": "M", "valence_spin_splitting_meV": 23, "conduction_spin_splitting_meV": 0, "conduction_spin_splitting_coefficient_α_eV_Å": 0.1}, "ground_state": {"method": "r²SCAN", "program": "dft", "energy_above_hull_meV_per_atom": 36, "magnetic_order": "none"}, "notes_on_the_results": {"notes": ["Without the coupling, neither edge is a threefold level that lies clear of the other bands, so no split-off energy is given.", "Spins at the valence edge: the band's two branches lie 23 meV apart. The edge lies 0.161 Å⁻¹ from Γ, where time reversal makes them meet, and 38 meV higher than the band there. That is more than the splitting, so the edge has been moved by something else, and no linear coefficient describes it. Close to Γ the band's branches part by 2αk, with α of 0.14 eV Å across [0 0 1] and next to nothing along it, which doesn't count as the edge's.", "Spins at the conduction edge: the band's two branches lie within 1 meV of each other. Near M they part by 2αk, with a linear coefficient α of 0.10 eV Å along [0 1 0], 0.05 roughly along [2 1 2], and next to nothing at right angles to both. The spins circle round the point at right angles to k, in Rashba's pattern. Their component along any one axis makes up at most 78% of their squared length, with each direction of k weighted by its splitting squared. The points that are equivalent to it, or nearly, have other axes, and over them all the share is 54%. Rashba's pattern makes up 91% of the spins' squared length, with the same weights."]}, "run_times": {"this_property": ["r²SCAN+SOC single point with band energies (14 atoms, 48 k-points, with a search for the band edges over many further k-points): 23 s on 16 vCPUs (Intel Xeon)."]}}